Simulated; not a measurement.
{"formula": "ZrCoSb", "space_group": "F-43m", "property": "the elastic constants, and the bulk, shear and Young's moduli", "method": {"name": "small strains, starting from the crystal as relaxed in r²SCAN+D3", "program": "our DFT code", "run_in": "r²SCAN+D3", "as_run": ["Our DFT code strained the relaxed crystal, in r²SCAN+D3."], "in_general": "The cell is strained slightly along each independent direction, its atoms are relaxed, and the elastic constants are read from the stresses, in the ground state's own method and magnetic order. The moduli are Hill's means for a dense polycrystal at 0 K. They say how a perfect crystal gives at first, and nothing of when it yields or breaks. Our DFT code, VASP or ABINIT gives the forces and stresses, and our own scripts fit the constants to them. Outside our DFT code they also relax the atoms, and they correct VASP's stress for its cutoff."}, "notes": ["Our DFT code strained the relaxed crystal, in r²SCAN+D3."], "values": {"bulk_modulus_in_GPa": 151, "shear_modulus_in_GPa": 90, "Young's_modulus_in_GPa": 225}, "structure": {"cell": {"a": 6.036}, "sites": [["Zr", "4a", 0, 0, 0], ["Co", "4c", 0.25, 0.25, 0.25], ["Sb", "4b", 0.5, 0.5, 0.5]], "relaxed_in": "r²SCAN+D3", "starting_structure": "a calculated one from the Open Quantum Materials Database"}, "notes_on_the_results": {"notes": ["Elastic constants in GPa (atoms relaxed under strains of about 1%): C₁₁ = 305, C₁₂ = 74.6, C₄₄ = 75.8.", "A polycrystal, by Hill's mean: bulk modulus 151 GPa, shear modulus 89.6 GPa, Young's modulus 225 GPa, Poisson's ratio 0.25."]}, "run_times": {"this_calculation": ["Our DFT code, r²SCAN+D3 relaxation in a fixed cell for the elastic constants, 2 runs (3 atoms, 7×7×7 k-mesh): 11 s (3 steps) and 11 s (4 steps) on 4 vCPUs (Intel Xeon)."]}}